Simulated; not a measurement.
{"formula": "Er2HfS5", "space_group": "Pnma", "property": "point defect", "of": {"defect": "Co on Hf's site"}, "method": {"name": "HSE06 supercell at one k-point, with the atoms held where r²SCAN left them after a search in PBEsol, and corrected for its size", "program": "VASP 6.6.1, with our DFT code for the band gap and the permittivities, and pydefect 0.10.1 for the correction", "known_error": "Twelve levels of V to Ni in five semiconductors, none an oxide or halide, lay 0.2 eV too near the valence band on average and up to 0.75."}, "notes": ["Charges from +1 to −3 were calculated, in a supercell of 64 atoms whose images lie 10.5 Å apart. There, at one mean-value k-point, away from Γ, VASP relaxed 25 defect structures with PBEsol, and then, with r²SCAN, the best at each charge that the defect held. A relaxation stops, often at its first step in the second functional, once it is predicted to gain under 4 meV more in the first or 8 meV in the second, and that gain is counted. One that runs out of steps may have up to 50 meV left. The size correction (after Kumagai and Oba) uses a static permittivity of 16.8 to 19.1 by axis.", "Where Co has a partly filled d or f shell, its levels are less sure, since its structures and spins come from semilocal functionals, and a hybrid too can misplace such a shell.", "Only the nearest neighbours are listed, so longer bonds may be left out.", "The remaining notes are on the crystal's structure and ground state.", "Er is calculated as trivalent, with its 4f electrons held in the core, so their moment and levels are left out. Its PAW file is pslibrary's, regenerated with an added f projector that was set by agreement with VASP.", "The gap in r²SCAN is typically 20 to 30% too narrow, by our tests.", "The ground state's values with spin–orbit coupling are our DFT code's without it, plus the changes that VASP finds in r²SCAN, since our DFT code can't add it with our PAW files that hold 4f electrons in the core."], "caution": "Some of these results are doubtful; see the notes after them.", "values": {"host_band_gap_eV": 2.08, "stable_charges": [0, -1, -2], "transition_levels": [{"charges": "0/-1", "above_valence_band_eV": 0.72, "below_conduction_band_eV": 1.36}, {"charges": "-1/-2", "above_valence_band_eV": 0.73, "below_conduction_band_eV": 1.35}]}, "structure": {"cell": {"a": 11.498, "b": 7.657, "c": 7.207}, "sites": [["Er", "8d", 0.1793, 0.003, 0.0191], ["Hf", "4c", 0.4951, 0.25, 0.0757], ["S", "4c", 0.2078, 0.25, 0.3081], ["S", "4c", 0.3193, 0.25, 0.8299], ["S", "4c", 0.497, 0.25, 0.4485], ["S", "8d", 0.0956, 0.036, 0.6598]], "relaxed_in": "r²SCAN", "starting_structure": "a calculated one from the Materials Project"}, "ground_state": {"method": "r²SCAN", "program": "our DFT code", "energy_above_hull_meV_per_atom": 25, "magnetic_order_without_4f_moments": "none"}, "notes_on_the_results": {"notes": ["VASP then ran HSE06 on five of the defect's structures and on the perfect cell, with the atoms held. Those are the states that were stable in r²SCAN or might become so, with any other spin that lay lowest in PBEsol but that neither of the two could hold, and the hybrid hasn't tested any other charge. The valence-band top is the perfect cell's highest level, moved by r²SCAN's step from its k-point to the true top, and the gap of 2.1 eV is HSE06's by our DFT code. These values leave out spin–orbit coupling, which narrows the ground state's gap by 0.05 eV. The 4f electrons of Er are held in the core, so any band edge, level or trapping that they would bring is left out.", "As the Fermi level rises through the gap, the defect's charge goes from 0 to −1, then −2. (0/−1) lies 0.72 eV above the valence-band top and 1.36 eV below the conduction-band bottom. (−1/−2) lies 0.73 eV above the valence-band top and 1.35 eV below the conduction-band bottom. No positive state was found to be stable in the gap.", "Counting from the valence-band top, the study from r²SCAN's energies, in the same gap, has (0/−1) at 0.83 eV; (−1/−2) at 1.52 eV.", "At a charge of −1, it has 6 S at 2.27 to 2.43 Å, where Hf had 7 S at 2.50 to 2.69 Å (of which 1 S is now 3.58 Å away), and lies 0.5 Å off the site. At a charge of −2, with three unpaired electrons and 91% of the atoms' spin on one Co, it has 6 S at 2.40 to 2.66 Å, where Hf had 7 S at 2.50 to 2.69 Å (of which 1 S is now 3.52 Å away), and lies 0.5 Å off the site. At a charge of 0, with one unpaired electron and 55% of the atoms' spin on one S, it has 6 S at 2.27 to 2.41 Å, where Hf had 7 S at 2.50 to 2.69 Å (of which 1 S is now 3.59 Å away), and lies 0.5 Å off the site.", "In HSE06 some of the charge is in a band at a charge of +1, so that state is left out.", "The charge −1 is stable by only 0.01 eV, which is within this method's error, so it may not be stable at all."]}, "run_times": {"this_property": ["Our DFT code, r²SCAN single point (32 atoms, 18 k-points): 33 s on 4 vCPUs (Intel Xeon).", "Our DFT code, HSE06 single point (32 atoms, 18 k-points): 3.0 min on 32 vCPUs (Intel Xeon).", "Our DFT code, r²SCAN single point with band energies (32 atoms, 32 k-points, bands at 4 k-points): 16 s on 16 vCPUs (AMD EPYC).", "Our DFT code, r²SCAN DFPT Γ-point phonons, permittivity and Born charges with their ground state (32 atoms, 24 k-points, 144-point k-mesh for the field's response in a reduced basis): 31 min on 16 vCPUs (AMD EPYC).", "pydefect, finite-size charge corrections, 40 runs: 2 to 4 s each on 4 vCPUs (AMD EPYC), summing to 1.8 min.", "Its runs, timed or not, include those on the perfect crystal, and the semilocal search for the defect's structures."]}}